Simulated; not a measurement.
{"property": "binding of a point defect to a dislocation", "host": "InP", "host_structure": "zinc-blende", "dislocation": "30° Shockley partial", "burgers_vector": "1/6⟨112⟩, 2.41 Å long", "line": "⟨110⟩", "glide_plane": "{111}", "core": "P core", "form": "glide set, with its core atoms paired along the line", "defect": "Si in place of In", "series": ["Substitutes for In, and its vacancy, at the 30° Shockley partial (P core) in InP, by defect", "Si in place of In at the dislocations of InP, by dislocation"], "definition": "The defect's energy in the perfect crystal less that at its best place found at the core, each over the same cell without it, so that a positive value means attraction. The defect is defined by the atoms added and removed, and may take any shape. The main value has the Fermi level at the middle of each method's own gap, and on each side the charge that HSE06 makes stable there, among those found. The cores' own bands keep their filling.", "cell": "A periodic cell of 576 atoms, 16.7 Å long along the line, has two straight dislocations of opposite sign, joined by a ribbon of intrinsic stacking fault. Each lies 20 Å from the nearest other, and the cell was strained to cancel its mean stress, except along the line. The two cores are chemically unlike, and can carry opposite charges, which shifts each one's electrostatic potential. One dislocation takes the defect.", "method": "Plane-wave PAW DFT in our DFT code, at 0 K, with no vibrations or spin–orbit coupling. Every run has a cutoff of 330 eV (the middle of its fade, and below the program's default for many elements) and Gaussian smearing of 0.01 eV. r²SCAN relaxed the structures, at its own lattice. The values in HSE06 and a dielectric-dependent r²SCAN hybrid (10.3% exact exchange, which is 1/ε∞ in r²SCAN) are single points on those. Each supercell's energy follows our DFT code's search for lower electronic states, magnetic ones included. The reference is a perfect supercell of 576 atoms with the same length along the line. Forces are under 0.02 eV/Å, at the k-point (¼, ¼, ¼). Charged cells have Kumagai and Oba's correction, with r²SCAN's static permittivity (a mean of 12.7), and the two cells are aligned by the potential at the atoms farthest from the cores. A charge counts only where our own test finds its carriers bound to the defect, and not spread through the cell or along a core. A carrier that only a hybrid's own relaxation would trap is missed.", "search": "At the core the learned potential PET-MAD made 67 relaxations, from unlike sites and from random leaps. At each charge of the main search another learned potential relaxed 47 starts. DFT relaxed 19 structures: the lowest of those and some sites picked for their strain or bonding, and at other charges its own lowest and some with a bond opened. The perfect crystal was searched likewise, with 5 in DFT.", "known_errors": "This kind of calculation missed its small check against measurements. In Si, r²SCAN binds neutral O 44% and neutral B 90% more strongly than measured, and neutral Au 53% more weakly, though measurements average over sites. A weaker check of sites, mostly against images of nitride alloys, passed with 9 of 10: in eight cases in GaN, AlN and diamond (four from one experiment) r²SCAN puts the solute on the observed side of the core, as its size alone would, and in GaN it picks the dislocation that gathers more Al, but not the one that gathers more Mg. Binding energies in other hosts, and the charge levels, are unchecked. In 15 repeats, a cell with 1.8 times the atoms changed r²SCAN's binding by 0.025 eV (3%) on average, and by up to 0.08 eV (20%) for a charged dopant in GaAs. In 5, a longer line changed it by 0.016 eV (1%) on average. In 29 random cases, two searches from different seeds, one twice as wide and neither with exchanges of atoms, gave main values within 0.05 eV in 25. For a vacancy and an interstitial in SiC they differed by 0.6 and 0.7 eV (19 and 66%). In 6 cases the energy at some charge differed by over 0.1 eV, so the other charges and the levels are less sure. On 67 bindings in 14 semiconductors, r²SCAN in VASP differed by 0.024 eV (2%) on average, and at most by 0.18 eV (43%), for Cu in InP. That leaves out five in which VASP ended in another spin state, and those in which it gave no value. In 58 tests of r²SCAN, PBEsol and RPBE on small cells, these settings gave forces within 0.5% of those at 600 eV with the default cores.", "doubts": ["A charged defect's binding here includes the electrostatic potential of a charged line, which depends on the distance to the other core, and in a real crystal on its screening."], "charge": {"at_the_core": 1, "in_the_perfect_crystal": 1}, "binding_energy_eV": {"r²SCAN": 0.23, "HSE06": 0.24, "dielectric-dependent r²SCAN hybrid": 0.24}, "agreement": "All find attraction. They span 0.01 eV, or 4% of their mean size.", "by_charge": {"+1": {"r²SCAN at the core": "4 P at 2.26–2.31 Å, 0.0 μB", "r²SCAN in the perfect crystal": "4 P at 2.31 Å, 0.0 μB", "binding_eV": {"r²SCAN": 0.23, "HSE06": 0.24}}, "0": {"r²SCAN at the core": "4 P at 2.26–2.32 Å, 1.0 μB, and metastable, as freeing carriers to a band gains 0.17 eV", "r²SCAN in the perfect crystal": "leaves electrons in a band"}, "−1": {"r²SCAN at the core": "4 P at 2.23–2.33 Å, 0.0 μB", "r²SCAN in the perfect crystal": "3 P at 2.32–2.33 Å, 0.0 μB, and metastable, as freeing carriers to a band gains 1.62 eV"}, "−3": {"r²SCAN at the core": "leaves electrons in a band", "r²SCAN in the perfect crystal": "not calculated"}}, "charge_levels": {"about": "Transitions between the charges that count, in eV above the perfect crystal's valence edge, so with no shallow, hydrogen-like ones. HSE06 has only the charges that r²SCAN makes stable in or near its gap, at the core or in the crystal. The core's are given only within the window in which the clean core stays neutral, as judged by the clean array's bands and by opening a bond to trap two carriers.", "r²SCAN": {"crystal's_gap": 1.03, "in_the_perfect_crystal": "none found", "window": [0.49, 0.99], "at_the_core": {"+1/−1": 0.75}, "binding_eV_with_the_Fermi_level_at_the_window's_ends": [0.23, 0.72]}, "HSE06": {"crystal's_gap": 1.36, "in_the_perfect_crystal": "none found", "window": [0.55, 1.29], "at_the_core": {"+1/−1": 1.03}, "binding_eV_with_the_Fermi_level_at_the_window's_ends": [0.24, 0.77]}}, "by_place": {"about": "r²SCAN's binding at each unlike place that it relaxed, with the charge +1 there and in the perfect crystal. It leaves out 1 where the defect didn't hold that charge or the other dislocation changed, which may be lower.", "columns": ["x from the core's middle (Å)", "y", "the clean site's volume (% over the crystal's)", "nearest atoms", "binding (eV)"], "rows": [[1.0, -6.4, -2.6, "4 P at 2.26–2.31 Å", 0.23], [5.6, 0.5, -1.6, "4 P at 2.26–2.32 Å", 0.12], [-9.3, 10.8, 0.1, "4 P at 2.31–2.32 Å", 0.0, "between the dislocations"], [-3.8, -2.9, -0.8, "4 P at 2.28–2.32 Å", 0.0], [2.0, 0.5, 0.2, "4 P at 2.27–2.35 Å", -0.08], [1.9, 0.5, 9.8, "4 P at 2.29–2.45 Å", -0.65]]}, "structures_in_r²SCAN": {"about": "Of the main states. Atoms are given in Å from the guest, with z along the line, and at the core y normal to {111}. The crystal's nearest neighbours are 2.56 Å apart. A Löwdin charge depends on its basis, and suits only a comparison of the two places.", "clean_core": {"period_ang": 8.35, "in_8.35_ang_of_line": {"rings_of_3_4_5_or_7_atoms": {"5": 3}, "atoms_without_their_four_usual_neighbours": {"P bonded to 3 In and 1 P": 2}}, "shortest_and_longest_bonds_ang": {"In–P": [2.51, 2.68], "P–P": [2.24, 2.24]}, "least_and_greatest_bond_angle_deg": [89, 127]}, "at_the_core": {"ang_from_the_core's_middle": 6.5, "side": "the extra half-plane's (compressed)", "clean_site's_Voronoi_volume_percent_over_the_crystal's": -2.6, "clean_site's_neighbours": {"P": 4}, "electron's_potential_energy_at_the_clean_site_over_the_far_atoms'_eV": 0.01, "nearest_atoms": "4 P at 2.26–2.31 Å", "ang_off_its_site": 0.08, "host_atoms_that_moved_over_0.3_bonds": 0, "Lowdin_charge_e": 0.49, "moment_added_to_the_cell_muB": 0.0, "charge_correction_eV": 0.06, "atoms": ["Si 0.00 0.00 0.00", "P 0.04 2.26 0.00", "P 1.07 -0.70 1.90", "P -2.19 -0.71 0.10", "P 1.06 -0.70 -1.93", "In 3.55 0.10 1.90", "In 1.18 -3.30 2.01", "In -1.25 3.34 -1.95", "In -2.37 -3.30 0.08", "In -1.21 3.33 1.99", "In -3.58 0.05 -1.95", "In 1.17 -3.30 -2.09", "In -0.07 0.15 -4.13", "In -0.07 0.15 4.14", "In 2.38 3.41 -0.21", "In 3.55 0.10 -2.20", "In -3.57 0.07 2.21"]}, "in_the_perfect_crystal": {"nearest_atoms": "4 P at 2.31 Å", "ang_off_its_site": 0.0, "host_atoms_that_moved_over_0.3_bonds": 0, "Lowdin_charge_e": 0.48, "moment_added_to_the_cell_muB": 0.0, "charge_correction_eV": 0.06, "atoms": ["Si 0.00 0.00 0.00", "P -2.17 -0.77 0.00", "P 0.00 2.31 0.00", "P 1.09 -0.77 -1.89", "P 1.09 -0.77 1.89", "In -1.20 3.35 2.09", "In -3.56 0.02 -2.09", "In 1.18 -3.39 -2.04", "In -1.20 3.35 -2.09", "In -3.56 0.02 2.09", "In 3.58 0.02 2.04", "In 1.18 -3.39 2.04", "In 3.58 0.02 -2.04", "In 2.41 3.35 0.00", "In -2.35 -3.39 0.00", "In -0.03 0.02 -4.14", "In -0.03 0.02 4.14"]}}, "run_times": ["r²SCAN relaxation of the host alone in the dipole's cell, with a search for lower electronic states, in our DFT code (576 atoms): 53 s on one H100.", "a search of a defect's sites and shapes, with the learned potential PET-MAD, 2 runs (576 atoms): 138 to 198 s each on 16 vCPUs (Intel Xeon).", "r²SCAN relaxation of the defect in the dipole's cell, with a search for lower electronic states, in our DFT code, 19 runs (576 atoms): 47 to 208 s each on one H100.", "relaxations with a learned potential, and not DFT, 7 runs (576 atoms): 4 to 13 s each on one shared H100.", "r²SCAN relaxation of the host after the guest has left, in the dipole's cell, with a search for lower electronic states, in our DFT code, 2 runs (576 atoms): 52 to 88 s each on one H100.", "HSE06 single point of the defect in the dipole's cell, with a search for lower electronic states, in our DFT code, 2 runs (576 atoms): 115 to 122 s each on one H100.", "HSE06 single point of the host alone in the dipole's cell, with a search for lower electronic states, in our DFT code (576 atoms): 116 s on one H100.", "r²SCAN relaxation of carriers that the clean core traps, in the dipole's cell, with a search for lower electronic states, in our DFT code, 2 runs (576 atoms): 64 to 370 s each on one H200.", "HSE06 single point of carriers that the clean core traps, in the dipole's cell, with a search for lower electronic states, in our DFT code (576 atoms): 123 s on one H100.", "dielectric-dependent r²SCAN hybrid single point of the defect in the dipole's cell, with a search for lower electronic states, in our DFT code (576 atoms): 152 s on one H100.", "dielectric-dependent r²SCAN hybrid single point of the host alone in the dipole's cell, with a search for lower electronic states, in our DFT code (576 atoms): 146 s on one H200.", "r²SCAN relaxation of the host alone in the perfect supercell, with a search for lower electronic states, in our DFT code (576 atoms): 46 s on one H100.", "r²SCAN relaxation of the defect in the perfect supercell, with a search for lower electronic states, in our DFT code, 5 runs (576 atoms): 48 to 101 s each on one H100.", "HSE06 single point of the defect in the perfect supercell, with a search for lower electronic states, in our DFT code (576 atoms): 114 s on one H100.", "HSE06 single point of the host alone in the perfect supercell, with a search for lower electronic states, in our DFT code (576 atoms): 111 s on one H200.", "dielectric-dependent r²SCAN hybrid single point of the defect in the perfect supercell, with a search for lower electronic states, in our DFT code (576 atoms): 156 s on one H100.", "dielectric-dependent r²SCAN hybrid single point of the host alone in the perfect supercell, with a search for lower electronic states, in our DFT code (576 atoms): 148 s on one H200."]}